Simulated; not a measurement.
{"formula": "BiSBr", "space_group": "Pnma", "property": "relaxed structure and ground state", "method": {"name": "r²SCAN-L", "program": "VASP 6.6.1", "in_general": "The crystal is relaxed with density functional theory in VASP, a plane-wave PAW code, using r²SCAN-L, a meta-GGA functional that takes the density's Laplacian in place of the orbitals' kinetic energy, with spin. DFT starts from a learned potential's guess (PET-MAD or PET-OMat) where that lies near the starting structure, and from the starting structure too where the guess goes far. A few collinear magnetic orders are tried wherever a moment survives, and the relaxation keeps the starting symmetry unless such an order lowers it. All this is at 0 K, for perfectly ordered crystals, without zero-point energy, spin–orbit coupling, a Hubbard U or long-range dispersion forces. VASP gives the energies, forces and stresses, and our own optimiser moves the atoms and the cell, with the stress corrected for the finite cutoff. With moments it converges badly in VASP at these settings. In our tests on 16 small magnets a tenth of its runs failed, and only four crystals had a result after four or more hours on 16 CPUs. Four elements that it doesn't take here converged in it to energies that seem too low by over 0.1 eV per atom, and a compound could do the same.", "caveats": ["Spin–orbit coupling, which is left out, may narrow this gap. In our tests on 266 insulators with bismuth, pooled over methods from PBE and r²SCAN to hybrids and G₀W₀, it took 0.45 eV off the gap in the median, and up to 1.7.", "In our tests this functional took one or more elements, which it isn't run on, to energies that seem too low by over 0.1 eV per atom. A compound could do the same."]}, "values": {"volume_Å3_per_atom": 28.65, "density_g_per_cm3": 6.2, "formation_energy_eV_per_atom": -0.652, "band_gap_eV": 2.19, "least_direct_gap_eV": 2.21, "magnetic_order": "none"}, "structure": {"cell": {"a": 8.332, "b": 4.083, "c": 10.105}, "sites": [["Bi", "4c", 0.1297, 0.25, 0.1311], ["S", "4c", 0.3338, 0.25, 0.4529], ["Br", "4c", 0.0148, 0.25, 0.6806]], "relaxed_in": "r²SCAN-L", "starting_structure": "a calculated one from the Materials Project", "before_relaxation": {"space_group": "Pnma", "cell": {"a": 8.39, "b": 4.085, "c": 10.011}, "sites": [["Bi", "4c", 0.128, 0.25, 0.1326], ["S", "4c", 0.3347, 0.25, 0.4524], ["Br", "4c", 0.0126, 0.25, 0.6789]]}}, "notes_on_the_results": {"notes": ["Relaxed BiSBr: space group Pnma, 12 atoms in the primitive cell, 28.65 Å³ per atom, 6.20 g/cm³", "Neighbours: Bi has 3 S (1 at 2.61 and 2 at 2.74 Å) and 4 Br (2 at 3.04 and 2 at 3.63 Å) [1 more S at 3.67 Å]. S has 3 Bi (1 at 2.61 and 2 at 2.74 Å). Br has 4 Bi (2 at 3.04 and 2 at 3.63 Å, the nearest two 84° apart). The shortest Bi–Bi distance is 3.98 Å.", "The strongest bonds, judged by their lengths, form chains, and the shortest contact between those is S–Br at 3.52 Å.", "Formation energy: −0.652 eV per atom, from rhombohedral Bi (space group R-3m), orthorhombic S₈ (space group Fddd) and solid Br₂ (space group Cmce).", "Magnetism: no moments survive from a start with parallel spins.", "Band gap (r²SCAN-L): 2.19 eV, indirect, from a point near k = (0.38, 0, 0.01) to a point near k = (0.22, 0, 0.32). At their nearest, the two edges' k-points lie 0.23 Å⁻¹ apart. The least direct gap is 2.21 eV, at a point near k = (0.22, 0, 0.32). Spin–orbit coupling, which is left out, may narrow this gap. In our tests on 266 insulators with bismuth, pooled over methods from PBE and r²SCAN to hybrids and G₀W₀, it took 0.45 eV off the gap in the median, and up to 1.7. Here k is in the reciprocal axes of the conventional cell."]}, "run_times": {"this_calculation": ["VASP, r²SCAN-L single point (12 atoms, 16 k-points, spin-polarised, light settings): 4.6 min on 4 vCPUs (AMD EPYC).", "The learned potential PET-OMat, finite-difference Hessian to precondition DFT's relaxation, 2 runs (12 atoms): 13 to 14 s each on 4 vCPUs (AMD EPYC).", "VASP, r²SCAN-L relaxation, 2 runs (12 atoms): 3.4 min (16 k-points, 4 steps) and 6.0 min (72 k-points, 3 steps) on 16 vCPUs (AMD EPYC).", "VASP, r²SCAN-L single point with band energies (12 atoms, 36 k-points, bands at 135 k-points): 6.4 min on 16 vCPUs (AMD EPYC).", "Together these used 4.6 vCPU-hours."]}}